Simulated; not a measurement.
{"step": "Mo(CH2CHCH2)Cp(CO)2* → Mo(cyclo[CCHCHCHCH])(CH2CHCH2)(CO)2* + H*", "covered_by": "(Cp)*, 3 in the cell, or 1.7 a nm²", "abbreviations": {"Cp": "cyclopentadienyl, C5H5"}, "face": "Mo(110)", "about": "Part of a network of reactions for the thermal atomic layer deposition of Mo on itself. The slab was cut from the crystal at rev-vdW-DF2's lattice (a = 3.149 Å), and is 6.7 Å thick, with its lowest 50% of atoms held. In rev-vdW-DF2's tests of this slab with Cl, CO and an adatom, a finer k-mesh than the energies' moved an energy of adsorption by up to 0.03 eV (1.5%), a wider cell (where the site was the same) by 0.02 eV (0.8%), and more held layers by 0.02 eV (0.9%), where the percentages are of those energies' mean size. ", "method": "Plane-wave PAW DFT in our DFT code. rev-vdW-DF2 made the structures and vibrations, from starts that learned potentials proposed, and r²SCAN+rVV10, optB88-vdW and RPBE are single points on those structures. optB88-vdW is close kin to rev-vdW-DF2, so their agreement shows little. RPBE has no dispersion, so it binds large fragments too weakly, to the slab and to each other. A star marks what is adsorbed. Energies are electronic, with no zero-point energy unless they say so. PET-MAD ran with D3 dispersion. The slab is Mo100, with its lowest 50 atoms held, in a cell of 1.75 nm² by 25 Å, with a dipole correction. Its k-mesh is 2×2 shifted for structures and 3×3 for energies, which are extrapolated from a Gaussian smearing of 0.2 eV. Each energy had a search for lower electronic states. rev-vdW-DF2's also tested for a magnet, and the other methods have spin only where it found one. In a bond or a structure the slab's atoms are marked (s) and the layer's (l), and z is from the slab's highest atom under the layer alone. Atoms count as bonded within 1.22 times the sum of their covalent radii plus 0.1 Å, and hollows of different stacking aren't told apart. Wavenumbers are with the slab held still, so by the reduced mass the stretch of a bond to one of its atoms is too low, by up to about half where that atom is much the lighter. The layer is held still too, so the stretch of a heavy atom's bond to one of its light atoms can be several times too low. The layer's copies are spectators, and whatever the equation names is added to them. Every structure has that same count, which stay whole on the slab but are arranged anew, and its energy is taken against the layer alone, as its own search arranged it, which needn't be the lowest way. What is added can squeeze the spectators into the rest of a small cell, which can cost more than on a wide face at this coverage. Only a metal atom that is added, bare or in a complex, may bond to spectators, and not if one of its ligands is their like. Any other bond to one counts as another species, and so as another step. Whether such a layer would form, or last at a process's temperature, isn't tested here. Each reactant and product is at its lowest found, in a cell of its own with the whole layer. But Mo(CH2CHCH2)Cp(CO)2* was sought by landing the free molecule, so a lower form may lie behind a barrier. A path may pass through such a form, and the values still count from the given one.", "the_layer_alone_in_rev-vdW-DF2": {"copies_by_their_bonds": {"C to 1 Mo; C to 2 Mo (×4)": 3}}, "search": "The learned potential PET-MAD began 18 scans and 40 guesses with the bonds half made, tried tops in 112 further arrangements of the spectators, and refined the lowest. DFT tried 2 of its lowest paths, and a lower one may exist. Moves between sites, of the spectators too, are taken to be faster than the step.", "known_errors": ["Against 15 barriers of small molecules on Ru, Rh, Ir and NiAl, derived from measurements (three are those of functionals that match molecular beams, one of them RPBE), the mean absolute error was 0.41 eV (46% of the mean size) in rev-vdW-DF2, 0.50 (55%) in r²SCAN+rVV10, 0.35 (39%) in optB88-vdW and 0.16 (18%) in RPBE. On average rev-vdW-DF2 put the 7 from the gas 0.56 eV (77%) too low, the 5 splittings on the surface 0.29 eV (31%) too low and the 3 recombinations 0.28 eV (22%) too high. In rev-vdW-DF2, 29 differences between them of over 0.2 eV (0.87 on average) were 58% off, and 86% had the right sign. So rev-vdW-DF2 missed our pass mark (0.2 eV and 25%, with differences under 50% off and 85% right in sign). RPBE met it. Trends between faces are barely tested. No measured case had a halogen, a precursor or a large ligand, or was on Mo or a silicide.", "In all 26 whole reactions that were checked against tabulated enthalpies (of metal halides, carbonyls and RuO₄), all four methods put the way from the gaseous precursor to the film too far uphill, by a mean 1.6 to 1.9 eV a molecule (47% to 57% of the mean size). Their spread doesn't show this error, and how it's shared among the steps is unknown.", "That check is of clean faces. Among spectators only two values were checked, water's binding among O on Ru and CO's barrier to burning among O on Rh (with 0.44 of a layer, against the measured 0.5), and the mean absolute error was 0.18 eV (20% of the mean size) in rev-vdW-DF2, 0.33 (37%) in r²SCAN+rVV10, 0.18 (21%) in optB88-vdW and 0.27 (30%) in RPBE. These are too few for a pass.", "A lower arrangement may exist. A fragment that is no step's reactant has seldom had such a start.", "Of 161 random states and tops on covered faces, a search twice as long from another seed found one lower by over 0.1 eV for 29 (18%), by 1.12 eV at most, and only a higher one for 25. It found one for 1 of the 2 that had none.", "In 14 random cases with no spin in the narrower cells, VASP's r²SCAN+rVV10 gave the saddles' heights over their two ends within 0.008 eV of this program's on average (1.0% of their mean size), and 0.04 eV at worst."], "outcome": "The top is a saddle that was converged on DFT's forces, with a negative curvature along its mode. DFT relaxations from its two sides gave the structures before and after it. Those could stop at 0.05 eV/Å, so either may be a shelf and no true minimum.", "top_above_the_reactants_eV": {"covered": {"rev-vdW-DF2": 1.14, "r²SCAN+rVV10": 1.24, "optB88-vdW": 1.34, "RPBE": 1.71, "range": "0.57 eV, 42% of their mean size (0.20 eV without RPBE)"}, "clean": {"rev-vdW-DF2": 0.95, "r²SCAN+rVV10": 1.1, "optB88-vdW": 1.05, "RPBE": 1.28}}, "top_above_the_free_molecule_eV": {"covered": {"rev-vdW-DF2": -3.92, "r²SCAN+rVV10": -4.45, "optB88-vdW": -3.48, "RPBE": 0.0, "range": "4.45 eV, 150% of their mean size (0.97 eV without RPBE)", "signs": "too near zero to tell"}, "clean": {"rev-vdW-DF2": -4.22, "r²SCAN+rVV10": -4.65, "optB88-vdW": -3.81, "RPBE": -1.05}}, "rise_of_the_top_from_the_clean_face_eV": {"rev-vdW-DF2": 0.3, "r²SCAN+rVV10": 0.19, "optB88-vdW": 0.32, "RPBE": 1.06, "range": "0.87 eV, 186% of their mean size (0.13 eV without RPBE)", "signs": "agree"}, "entrance": "PET-MAD pressed the molecule through the layer onto the slab and lifted it off in several ways, and DFT relaxed only the highest point of the lowest one or two, with the height of its centre held and springs that keep its bonds from stretching far, which can raise it. A point whose layer then moved by over 0.8 Å is passed over, so the easiest way in may be lower. It lay 4.8 Å from the slab, and at -0.33 eV against the free molecule in rev-vdW-DF2. So no clear barrier over the gas was seen, but the potential may hide one further in.", "rates": {"about": "By transition-state theory, at kT/h over the highest in free energy of the top and the two sides, with no tunnelling, diffusion or count of equivalent paths. Where two fragments meet, a constant is per site, and is to be multiplied by both coverages. The adsorbate's atoms vibrate harmonically on a rigid slab, with imaginary modes and those under 50 cm⁻¹ raised to that, which understates the entropy of what is loosely bound. They leave out the layer's own vibrations and the entropy of its arrangements. The products apart have no energy here, so no rise to them is counted.", "°C": [200, 300, 400], "forward": {"rev-vdW-DF2_zero_point_change_to_the_top_eV": -0.18, "rev-vdW-DF2_prefactor_over_the_top_at_300_°C_per_s": "2.1e+12", "log10_rate_constant_per_s": {"rev-vdW-DF2": [2.0, 3.9, 5.2], "r²SCAN+rVV10": [0.9, 3.0, 4.4], "optB88-vdW": [-0.1, 2.1, 3.7], "RPBE": [-4.1, -1.2, 0.9], "range": [6.1, 5.1, 4.3], "range_without_RPBE": [2.1, 1.8, 1.5]}}, "from_the_gas": {"about": "Of an ideal gas that is trapped at every collision, and then either leaves or takes this step, on 15 sites a nm². It assumes a free way to where the path begins, which may be a ready hole in the layer, so the real chance may be orders of magnitude lower.", "collisions_per_site_and_s_at_10_Pa": [5000.0, 4600.0, 4200.0], "log10_chance_per_collision_if_the_way_in_is_free": {"rev-vdW-DF2": [0.0, 0.0, 0.0], "r²SCAN+rVV10": [0.0, 0.0, 0.0], "optB88-vdW": [0.0, 0.0, 0.0], "RPBE": [-5.3, -5.8, -6.1], "range": [5.3, 5.8, 6.1], "range_without_RPBE": [0.0, 0.0, 0.0]}}}, "in_rev-vdW-DF2": {"apart": {"Mo(CH2CHCH2)Cp(CO)2*": "Mo to 4 Mo; C to 3 Mo (×3); H to 1 Mo; C to 1 Mo; C to 2 Mo; O to 1 Mo; O to 2 Mo", "H*": "H to 3 Mo"}, "along_the_path": {"before": {"eV_against_the_top_on_the_structures_mesh": -0.8, "parting_C14–H15_Å": 1.09, "bonded": "Mo to 4 Mo; C to 2 Mo (×3); H to 1 Mo; C to 3 Mo (×2); O to 1 Mo (×2)"}, "top": {"eV_against_the_top_on_the_structures_mesh": 0.0, "parting_C14–H15_Å": 1.45, "bonded": "Mo to 4 Mo; C to 2 Mo (×3); H to 1 Mo (×2); C to 1 Mo; C to 3 Mo (×2); O to 1 Mo (×2)"}, "after": {"eV_against_the_top_on_the_structures_mesh": -1.09, "parting_C14–H15_Å": 2.99, "bonded": "Mo to 4 Mo; C to 2 Mo (×3); H to 1 Mo; C to 1 Mo (×2); H to 3 Mo; C to 3 Mo (×2); O to 1 Mo (×2)"}}, "at_the_top": {"bonds_to_the_slab_Å": {"Mo1–Mo(s)": [2.57, 2.83, 2.83, 3.18], "C2–Mo(s)": [2.28, 2.36], "H3–Mo(s)": [2.12], "C5–Mo(s)": [2.44, 2.45], "C7–Mo(s)": [2.21, 2.59], "C14–Mo(s)": [2.31], "H15–Mo(s)": [1.82], "C20–Mo(s)": [2.1, 2.23, 2.31], "O21–Mo(s)": [2.16], "C22–Mo(s)": [2.12, 2.19, 2.21], "O23–Mo(s)": [2.12]}, "own_bonds_Å": {"Mo1–C5": 2.5, "C2–C5": 1.47, "Mo1–H6": 2.04, "C5–H6": 1.15, "C5–C7": 1.5, "Mo1–C10": 2.27, "Mo1–C12": 2.24, "C10–C12": 1.44, "Mo1–C14": 2.37, "C12–C14": 1.46, "Mo1–C16": 2.35, "C14–C16": 1.45, "Mo1–C18": 2.33, "C10–C18": 1.43, "C16–C18": 1.42, "Mo1–C20": 2.3, "C20–O21": 1.31, "Mo1–C22": 2.24, "C22–O23": 1.34}, "bader_charge_e": -3.28, "bader_charges_e": {"Mo1": 0.96, "C2": -0.35, "C5": -0.28, "C7": -0.32, "C10": -0.15, "C12": -0.2, "C14": -0.32, "C16": -0.11, "C18": -0.14, "C20": -0.12, "O21": -1.1, "C22": -0.21, "O23": -1.07}, "work_function_eV": {"the_layer_alone": 3.71, "with_it": 3.6}, "wavenumbers_cm-1": "888i 94 119 131 171 177 182 189 206 228 231 279 290 301 322 332 337 355 363 379 412 416 429 461 473 490 522 565 591 629 667 680 764 787 795 814 847 853 870 944 961 967 1004 1005 1020 1038 1076 1081 1090 1139 1158 1188 1222 1245 1302 1351 1361 1373 1377 1580 2447 2716 2725 2910 2991 2996 3128 3146 3209", "to_the_nearest_spectators_Å": ["H17–H(l) 1.73", "H3–H(l) 2.01", "H9–H(l) 2.10"], "structure_Å": "Mo1 0.00 0.00 2.00; C2 -2.99 -1.64 1.80; H3 -4.11 -1.67 1.86; H4 -2.57 -2.45 2.41; C5 -2.49 -0.28 2.05; H6 -1.79 -0.19 2.95; C7 -3.42 0.89 1.96; H8 -4.50 0.58 2.05; H9 -3.22 1.67 2.69; C10 1.32 -0.72 3.70; H11 1.07 -1.61 4.27; C12 2.08 -0.68 2.48; H13 2.55 -1.57 2.04; C14 2.26 0.70 2.01; H15 3.62 1.09 1.72; C16 1.54 1.47 3.00; H17 1.38 2.54 2.97; C18 0.99 0.64 4.01; H19 0.42 0.98 4.87; C20 -0.86 2.05 1.42; O21 -0.75 3.19 2.07; C22 -0.13 -2.15 1.37; O23 -0.22 -3.30 2.04; Mo(s) 1.37 -1.41 -0.03; Mo(s) 0.59 1.22 -0.18; Mo(s) -1.57 -1.32 0.04; Mo(s) -2.25 1.20 0.10; Mo(s) -4.16 -1.41 -0.23; Mo(s) -4.97 1.21 -0.09; Mo(s) 3.20 1.15 -0.05; Mo(s) -0.50 3.71 -0.02; Mo(s) -0.41 -3.87 0.01; H(l) 1.15 4.13 2.35; H(l) -5.44 -3.03 2.51; H(l) -4.68 3.18 2.54"}}, "doubts": ["Some of these results are doubtful; see the notes after them."], "notes_on_the_results": {"doubts": ["In rev-vdW-DF2 2 of 4 starts of Mo(CH2CHCH2)Cp(CO)2* didn't stay as they were. The lowest of those became MoCp(CO)2* + CH2CHCH2*, 0.08 eV below the given state, which may be short-lived.", "On PET-MAD 19 of 112 starts of Mo(CH2CHCH2)Cp(CO)2* on the clean face broke up, so it may split as it lands. Its state is only the lowest that stayed whole."]}, "run_times": ["a search for a fragment's layers with the learned potential PET-MAD (190 atoms): 2,971 s on 16 vCPUs (AMD EPYC).", "anneals by molecular dynamics, and relaxations with a learned potential, and not DFT (130 atoms): 124 s on one shared H100.", "relaxations with a learned potential, and not DFT (130 atoms): 2 s on one shared H100.", "rev-vdW-DF2 relaxation of a slab in our DFT code, 4 runs (130 atoms): 155 to 189 s each on 16 vCPUs (AMD EPYC).", "rev-vdW-DF2 single point on a slab in our DFT code, with a search for lower electronic states, 2 runs (130 atoms): 88 to 773 s each on 16 vCPUs (AMD EPYC).", "a search for a fragment's poses with the learned potential PET-MAD (123 atoms): 1,533 s on 16 vCPUs (AMD EPYC).", "a search for a step's saddles with the learned potential PET-MAD, 2 runs (123 to 153 atoms): 1,959 to 3,489 s each on 16 vCPUs (AMD EPYC, Intel Xeon).", "a search for a fragment's poses among spectators with the learned potential PET-MAD (153 atoms): 2,327 s on 16 vCPUs (Intel Xeon).", "rev-vdW-DF2 search for a saddle and its ends in our DFT code, with the learned potential PET-MAD choosing the steps (153 atoms): 2,620 s on 16 vCPUs (AMD EPYC).", "r²SCAN+rVV10 single point on a slab in our DFT code, with a search for lower electronic states, 2 runs (130 to 153 atoms): 260 to 555 s each on 16 vCPUs (AMD EPYC, Intel Xeon).", "optB88-vdW single point on a slab in our DFT code, with a search for lower electronic states, 2 runs (130 to 153 atoms): 120 to 150 s each on 16 vCPUs (AMD EPYC, Intel Xeon).", "RPBE single point on a slab in our DFT code, with a search for lower electronic states, 2 runs (130 to 153 atoms): 71 to 96 s each on 16 vCPUs (AMD EPYC).", "a run of our DFT code that needed more memory (153 atoms): 999 s on 16 vCPUs (Intel Xeon).", "rev-vdW-DF2 single point on a slab in our DFT code, with a search for lower electronic states (153 atoms): 758 s on 32 vCPUs (Intel Xeon).", "rev-vdW-DF2 force constants of an adsorbate by finite differences in our DFT code, 4 runs (153 atoms): 1,341 to 2,046 s each on 16 vCPUs (AMD EPYC)."]}